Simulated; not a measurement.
{"formula": "C28H20N4O10", "space_group": "P-1", "property": "Bader charges", "method": {"name": "r²SCAN+rVV10, with Bader's analysis of the density", "program": "our DFT code", "known_error": "In our tests on over 100 crystals, our DFT code's and VASP's mean charges of an element differed by 0.01 e in the median, and by about 0.3 e at most, in perchlorates, where our DFT code's match a calculation with all the electrons."}, "notes": ["Sites are numbered by element in the order of the structure's list, and are given only where an element's atoms differ by 0.05 e or more.", "A Bader charge is not an oxidation state: in a salt it's usually smaller, and in an alloy it also counts how the atoms share the space.", "Our own script averages the atoms' charges, and gives any maximum of the density on a bond between two like atoms of a non-metal or metalloid to those atoms."], "caution": "The crystal's structure or ground state is in some doubt; see the notes after the results.", "values": {"mean_charges_e": {"C": 0.29, "H": 0.16, "O": -0.92, "N": -0.52}, "charges_of_unlike_sites_e": {"C1": 0.02, "C2": 0.02, "C3": 0.04, "C4": 0.0, "C5": 0.01, "C6": 1.58, "C7": 1.57, "C8": -0.03, "C9": 0.53, "C10": 0.0, "C11": 0.29, "C12": 0.01, "C13": -0.01, "C14": -0.03, "H1": 0.11, "H2": 0.13, "H3": 0.46, "H4": 0.08, "H5": 0.13, "H6": 0.49, "H7": 0.03, "H8": 0.11, "H9": 0.06, "H10": 0.04, "O1": -1.19, "O2": -1.15, "O3": -1.19, "O4": -0.54, "O5": -0.55, "N1": -1.29, "N2": 0.26}, "mean_basin_volumes_Å3": {"C": 8.8, "H": 5.5, "O": 16.4, "N": 11.4}}, "structure": {"cell": {"a": 8.058, "b": 8.79, "c": 9.142, "alpha": 110.48, "beta": 104.57, "gamma": 96.54}, "sites": [["C", "2i", 0.0171, 0.2496, 0.0741], ["C", "2i", 0.034, 0.4459, 0.9431], ["C", "2i", 0.0498, 0.6436, 0.8134], ["C", "2i", 0.0573, 0.2928, 0.9531], ["C", "2i", 0.0748, 0.4934, 0.8218], ["C", "2i", 0.1244, 0.1787, 0.8336], ["C", "2i", 0.1343, 0.3769, 0.6977], ["C", "2i", 0.273, 0.8345, 0.4535], ["C", "2i", 0.3097, 0.9265, 0.3609], ["C", "2i", 0.3102, 0.6798, 0.4229], ["C", "2i", 0.384, 0.6132, 0.2975], ["C", "2i", 0.3854, 0.8576, 0.234], ["C", "2i", 0.4209, 0.7022, 0.2045], ["C", "2i", 0.4212, 0.9526, 0.1342], ["H", "2i", 0.0379, 0.133, 0.0822], ["H", "2i", 0.0792, 0.6763, 0.7175], ["H", "2i", 0.2294, 0.1316, 0.4864], ["H", "2i", 0.2173, 0.8895, 0.5511], ["H", "2i", 0.2826, 0.6082, 0.4926], ["H", "2i", 0.3156, 0.1525, 0.34], ["H", "2i", 0.3018, 0.9827, 0.0728], ["H", "2i", 0.4749, 0.6463, 0.1064], ["H", "2i", 0.4739, 0.8806, 0.0402], ["H", "2i", 0.5153, 0.0717, 0.2104], ["O", "2i", 0.1495, 0.0449, 0.8274], ["O", "2i", 0.1593, 0.2292, 0.7145], ["O", "2i", 0.1607, 0.3945, 0.5804], ["O", "2i", 0.3744, 0.3703, 0.3371], ["O", "2i", 0.4823, 0.3925, 0.1484], ["N", "2i", 0.2698, 0.0761, 0.3889], ["N", "2i", 0.4165, 0.4509, 0.2597]], "relaxed_in": "r²SCAN+rVV10", "starting_structure": "a measured one from the Crystallography Open Database"}, "ground_state": {"method": "r²SCAN+rVV10", "program": "our DFT code", "energy_above_hull_meV_per_atom": 302, "magnetic_order": "none"}, "notes_on_the_results": {"notes": ["The remaining notes are on the crystal's structure and ground state.", "In our tests on crystals of molecules, so narrow a gap in r²SCAN+rVV10 was typically 25 to 40% narrower than HSE06's, which may itself be too narrow."]}, "run_times": {"this_property": ["Our DFT code, r²SCAN+rVV10 single point with Bader charges (62 atoms, 80 k-points): 27 s on 16 vCPUs (AMD EPYC)."]}}